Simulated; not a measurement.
{"formula": "Ni3RhSi4", "space_group": "Pm", "property": "relaxed structure and formation energy", "method": {"name": "r²SCAN", "program": "dft", "known_error": "On alloys and other crystals with few anions or none in our tests, it missed measured formation enthalpies by 0.05 eV per atom and volumes by 1.5% on average. Its competing phases and elements may have used any of our builds. Put on one zero, their energies agreed within 0.13 meV per atom in nine of ten, but about one magnetic run in fifty ended in another state."}, "notes": ["A learned potential took the relaxation's first steps, and DFT finished it. No distortion of lower symmetry was looked for, except any that an order of spins or orbitals brings, so the crystal may be unstable against one.", "The hull is built from a list of measured and predicted phases of these elements, in the same method. Most of those were relaxed by a learned potential and then loosely by DFT, which in a few left the potential's cell as it was.", "In our tests the cohesive energies of 22 transition metals missed by 0.4 eV per atom on average, and a compound carries its elements' errors in proportion.", "The states at the Fermi level are averaged over about 0.1 eV.", "A label such as Ni1 counts that element's sites, in the structure's order.", "The formation energy is relative to ferromagnetic fcc Ni, fcc Rh and diamond Si.", "Our list of phases has no other structure of this formula, so none was compared."], "structure": {"cell": {"a": 5.256, "b": 3.264, "c": 5.807, "beta": 90.01}, "sites": [["Ni", "1a", 0, 0, 0], ["Ni", "1a", 0.496, 0, 0.8914], ["Ni", "1b", 0.5089, 0.5, 0.5105], ["Rh", "1b", 0.0081, 0.5, 0.387], ["Si", "1a", 0.3282, 0, 0.2699], ["Si", "1a", 0.8186, 0, 0.6328], ["Si", "1b", 0.1859, 0.5, 0.7775], ["Si", "1b", 0.6817, 0.5, 0.1158]], "relaxed_in": "r²SCAN", "before_relaxation": {"source": "a calculated one, made by putting other elements into a structure from the Materials Project or the Crystallography Open Database and relaxing it with the learned potential PET-OMat", "space_group": "Pm", "cell": {"a": 5.303, "b": 3.249, "c": 5.889, "beta": 90.02}, "sites": [["Ni", "1a", 0, 0, 0], ["Ni", "1a", 0.4965, 0, 0.8904], ["Ni", "1b", 0.5098, 0.5, 0.5068], ["Rh", "1b", 0.0091, 0.5, 0.3878], ["Si", "1a", 0.3295, 0, 0.2648], ["Si", "1a", 0.8199, 0, 0.6353], ["Si", "1b", 0.1873, 0.5, 0.7749], ["Si", "1b", 0.6831, 0.5, 0.1175]]}}, "values": {"formation_energy_eV_per_atom": -0.564, "energy_above_hull_meV_per_atom": 4, "cohesive_energy_eV_per_atom": 5.32, "band_gap_eV": 0.0, "states_at_fermi_level_per_eV_per_atom": 0.24, "unenhanced_sommerfeld_coefficient_mJ_per_K2_per_mol_of_atoms": 0.57, "density_g_per_cm3": 6.52, "volume_Å3_per_atom": 12.45, "magnetic_order": "none", "dimensions_of_bonding": 3, "is_polar": true, "nearest_neighbours_Å": {"Ni–Si": 2.27, "Rh–Si": 2.33}, "neighbours": {"Ni1": "6 Si at 2.30 to 2.43 Å, 2 Ni at 2.68 and 2.72 Å and 2 Rh at 2.78 Å", "Ni2": "6 Si at 2.27 to 2.40 Å and 4 Ni (1 at 2.68, 1 at 2.72 and 2 at 2.75 Å)", "Ni3": "6 Si at 2.30 to 2.47 Å, 2 Rh at 2.72 and 2.73 Å and 2 Ni at 2.75 Å", "Rh": "6 Si at 2.33 to 2.45 Å and 4 Ni (1 at 2.72, 1 at 2.73 and 2 at 2.78 Å)", "Si1 and Si2": "4 Ni at 2.27 to 2.41 Å, 2 Rh at 2.39 to 2.44 Å and 2 Si at 2.63 to 2.66 Å", "Si3": "5 Ni (3 at 2.30 and 2 at 2.40 Å), 1 Rh at 2.45 Å and 2 Si at 2.66 Å", "Si4": "5 Ni (2 at 2.31, 2 at 2.43 and 1 at 2.47 Å), 1 Rh at 2.33 Å and 2 Si at 2.63 Å"}, "shortest_distances_of_other_pairs_Å": {"Rh–Rh": 3.26}, "lowest_mixture_of_other_formulas": [{"formula": "NiSi", "space_group": "Pnma", "share_of_atoms": 0.75, "formation_energy_eV_per_atom": -0.475, "structure_is_from": "the Materials Project"}, {"formula": "RhSi", "space_group": "Pnma", "share_of_atoms": 0.25, "formation_energy_eV_per_atom": -0.846, "structure_is_from": "the Materials Project"}], "energy_above_that_mixture_meV_per_atom": 4}, "notes_on_the_results": {"notes": ["No lower state came from starting with parallel spins."]}, "run_times": {"relaxation_and_ground_state": ["The learned potential PET-OMat, first guess at the structure, which DFT may not use (8 atoms): 9 s on 4 vCPUs (AMD EPYC).", "r²SCAN single point, 5 runs (8 atoms): from 19 s (90 k-points, spin-polarised) to 46 s (910 k-points) on 4 vCPUs (Intel Xeon), summing to 2.1 min.", "r²SCAN relaxation (8 atoms, 400 k-points, 6 steps): 51 s on 4 vCPUs (Intel Xeon Platinum 8375C).", "r²SCAN single point with band energies (8 atoms, 450 k-points, bands at 572 k-points): 73 s on 4 vCPUs (Intel Xeon Platinum 8488C).", "Together these used 17 vCPU-minutes."]}}